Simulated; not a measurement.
{"material": "amorphous P₀.₉B₀.₁O₂.₄ on Ge", "family": "amorphous insulators on silicon, germanium and other cubic channels", "design": {"channel": "Ge", "host": "P", "guest": "B", "share": 0.1, "nitrogen": 0}, "what": "one cell of amorphous P₀.₉B₀.₁O₂.₄", "formula": "B3O77P29", "method": "Quenched from the melt with the learned potential PET-MAD, which also gave the vibrations, and relaxed with its cell in r²SCAN (our DFT code). The gap with vibrations is from one snapshot, so its difference from the gap at rest is noisy. A gap is at Γ. It passes over one filled level for every 20 anions, and up to as many empty ones that are spread over fewer than ten atoms. The optical permittivity is from r²SCAN in VASP.", "check_against_measurements": {"summary": "This method failed its check, against internal photoemission from one group on 12 channels and photoemission from seven groups on silicon. Between channels, a change in the insulator's conduction edge over the channel's valence edge was 0.68 eV off (root mean square), where 0.5 was allowed and predicting no change gives 0.70. A change of insulator was 0.69 eV off for electrons, against 0.64, and 0.87 for holes, against 0.92. Without silica, both were about twice as far off as predicting no change. Against internal photoemission, the conduction edges of insulators other than silica lay 0.5 eV too low on silicon, on average, and 0.5 eV too high on germanium. Barriers for holes were 0.7 eV too high on average, and Al₂O₃'s and HfO₂'s on silicon 0.9 to 2.3 eV too high. Nine of the alloy channels weren't compared, SiGe among them. The channel's gap, which the barrier for electrons subtracts, is unchecked, as are the density, the permittivity and the bonds.", "properties": {}}, "caveats": ["By our own rule, a cell is partly crystallised if its cations' strongest Bragg peak is over half a perfect crystal's. Glassy ones have 0.15 to 0.4 of it, and some lie between.", "The hybrid's gaps of these glasses can miss those of real films by about 2 eV either way. Silica's is 9.9 eV against a measured 8.9 (Afanas'ev and Stesmans, 2000)."], "quench_ps": 14.1, "partly_crystallised": false, "density_g_cm3": 1.745, "optical_permittivity_zz": 1.901, "gap_ev": {"r2scan": 5.064, "hse06": 6.185, "dielectric_dependent_pbe0": 9.936, "dielectric_dependent_pbe0_with_vibrations": 9.256}, "cations": {"B": {"anions_around": 3.667, "median_bond_angstrom": 1.45}, "P": {"anions_around": 4.0, "median_bond_angstrom": 1.569}}, "largest_force_left_ev_angstrom": 0.043, "structure_from_learned_potential": {"lattice_angstrom": [[13.372, 0.0, 0.0], [0.0, 13.372, 0.0], [0.0, 0.0, 13.372]], "sites_fractional": [["B", 0.4584, 0.8398, 0.5475], ["O", 0.6839, 0.1496, 0.7475], ["O", 0.6205, 0.4649, 0.4147], ["O", 0.8175, 0.4214, 0.5211], ["P", 0.6981, 0.5458, 0.903], ["O", 0.7408, 0.316, 0.7814], ["O", 0.6426, 0.3678, 0.1249], ["P", 0.2666, 0.1232, 0.2638], ["O", 0.1022, 0.0151, 0.9129], ["O", 0.7944, 0.3451, 0.0004], ["O", 0.8043, 0.4613, 0.1532], ["O", 0.6964, 0.5098, 0.0104], ["O", 0.6111, 0.0433, 0.8792], ["P", 0.5076, 0.7093, 0.4129], ["O", 0.3685, 0.7764, 0.9954], ["P", 0.6569, 0.852, 0.0819], ["O", 0.3676, 0.846, 0.5083], ["O", 0.7861, 0.2371, 0.6284], ["O", 0.5262, 0.7708, 0.5118], ["O", 0.6145, 0.659, 0.4018], ["O", 0.9265, 0.2762, 0.5123], ["O", 0.4323, 0.385, 0.4982], ["O", 0.408, 0.9198, 0.1181], ["O", 0.6744, 0.9405, 0.6338], ["P", 0.8505, 0.6453, 0.3191], ["O", 0.8178, 0.1215, 0.4757], ["P", 0.1895, 0.9278, 0.3247], ["O", 0.0952, 0.5938, 0.4916], ["O", 0.9986, 0.4395, 0.4719], ["O", 0.3182, 0.947, 0.7749], ["O", 0.1414, 0.5684, 0.1456], ["O", 0.3528, 0.1507, 0.3387], ["P", 0.7312, 0.4004, 0.0709], ["P", 0.5851, 0.9313, 0.894], ["O", 0.0936, 0.8894, 0.2948], ["B", 0.3058, 0.9311, 0.5014], ["P", 0.7213, 0.4257, 0.7782], ["O", 0.2162, 0.2166, 0.2282], ["O", 0.0606, 0.272, 0.3305], ["O", 0.2839, 0.9034, 0.2532], ["O", 0.7278, 0.7727, 0.1028], ["P", 0.1609, 0.3076, 0.3056], ["O", 0.8349, 0.7489, 0.3433], ["O", 0.7275, 0.5829, 0.5246], ["P", 0.2633, 0.0, 0.6984], ["P", 0.8978, 0.5253, 0.1317], ["O", 0.4845, 0.9015, 0.6257], ["O", 0.2989, 0.1138, 0.688], ["O", 0.5432, 0.7981, 0.0738], ["P", 0.3367, 0.5757, 0.4062], ["P", 0.8994, 0.3718, 0.4502], ["O", 0.2549, 0.67, 0.4088], ["P", 0.463, 0.3028, 0.5624], ["O", 0.4729, 0.7602, 0.324], ["O", 0.8685, 0.3691, 0.3473], ["P", 0.2693, 0.2104, 0.6238], ["O", 0.6782, 0.649, 0.8786], ["O", 0.3177, 0.0685, 0.1762], ["O", 0.8904, 0.6149, 0.2152], ["O", 0.272, 0.1673, 0.5093], ["P", 0.6729, 0.5586, 0.4186], ["P", 0.0987, 0.487, 0.2012], ["O", 0.9413, 0.1344, 0.6244], ["O", 0.5707, 0.8868, 0.7872], ["O", 0.2179, 0.9399, 0.0735], ["O", 0.534, 0.0521, 0.7097], ["O", 0.514, 0.2018, 0.8289], ["P", 0.5808, 0.1261, 0.7919], ["P", 0.8562, 0.1866, 0.5521], ["O", 0.2787, 0.5353, 0.5064], ["O", 0.6438, 0.9531, 0.121], ["O", 0.6272, 0.4621, 0.836], ["O", 0.9359, 0.5979, 0.3971], ["O", 0.1437, 0.0129, 0.7218], ["P", 0.0763, 0.0416, 0.8122], ["O", 0.3656, 0.2727, 0.6342], ["P", 0.5769, 0.9444, 0.6803], ["B", 0.7609, 0.2203, 0.7327], ["O", 0.7621, 0.5689, 0.3403], ["P", 0.9422, 0.1266, 0.7397], ["O", 0.3746, 0.0176, 0.4658], ["P", 0.2082, 0.6331, 0.5128], ["O", 0.8813, 0.5606, 0.6371], ["O", 0.1927, 0.0529, 0.3173], ["O", 0.9632, 0.0134, 0.7691], ["O", 0.227, 0.9094, 0.4297], ["P", 0.7953, 0.5135, 0.5917], ["O", 0.0927, 0.5178, 0.324], ["O", 0.4833, 0.9252, 0.9494], ["P", 0.3679, 0.1298, 0.4545], ["O", 0.3439, 0.5208, 0.3142], ["O", 0.7941, 0.493, 0.8408], ["O", 0.9857, 0.4585, 0.1822], ["O", 0.2543, 0.9618, 0.5914], ["O", 0.1726, 0.2532, 0.6454], ["O", 0.4362, 0.6211, 0.4527], ["O", 0.0447, 0.1597, 0.788], ["P", 0.4454, 0.8421, 0.0318], ["O", 0.7165, 0.4634, 0.6671], ["O", 0.1547, 0.3866, 0.2102], ["P", 0.03, 0.5364, 0.4162], ["O", 0.4577, 0.1885, 0.488], ["O", 0.6641, 0.8733, 0.9487], ["O", 0.5544, 0.2877, 0.6199], ["O", 0.9181, 0.5641, 0.0332], ["O", 0.2074, 0.6964, 0.6], ["O", 0.2396, 0.3374, 0.3752], ["P", 0.2984, 0.9499, 0.1442], ["O", 0.8534, 0.1772, 0.7851]]}, "structure_after_r2scan": {"lattice_angstrom": [[13.118, -0.443, -0.535], [-0.443, 12.282, -0.246], [-0.535, -0.246, 12.817]], "sites_fractional": [["B", 0.4783, 0.8549, 0.5464], ["O", 0.729, 0.1775, 0.83], ["O", 0.6177, 0.4571, 0.3755], ["O", 0.8034, 0.4104, 0.5173], ["P", 0.6451, 0.5555, 0.8891], ["O", 0.7856, 0.3531, 0.7627], ["O", 0.634, 0.3626, 0.1269], ["P", 0.2413, 0.1087, 0.2451], ["O", 0.1766, 0.1041, 0.9306], ["O", 0.7525, 0.3575, 0.9694], ["O", 0.7923, 0.4891, 0.1271], ["O", 0.6433, 0.5163, 0.9997], ["O", 0.6238, 0.0551, 0.9305], ["P", 0.5037, 0.7127, 0.3964], ["O", 0.3626, 0.7387, 0.9726], ["P", 0.6497, 0.8281, 0.122], ["O", 0.3805, 0.8587, 0.5132], ["O", 0.7708, 0.1929, 0.6526], ["O", 0.5395, 0.7837, 0.4994], ["O", 0.6091, 0.6666, 0.3718], ["O", 0.9041, 0.2504, 0.5322], ["O", 0.4465, 0.4175, 0.5261], ["O", 0.3992, 0.8854, 0.1228], ["O", 0.7173, 0.9548, 0.6789], ["P", 0.8606, 0.662, 0.3139], ["O", 0.788, 0.0743, 0.4852], ["P", 0.1762, 0.8917, 0.3189], ["O", 0.0982, 0.5864, 0.5009], ["O", 0.9888, 0.4173, 0.4784], ["O", 0.3633, 0.9732, 0.7768], ["O", 0.1516, 0.5783, 0.1693], ["O", 0.3091, 0.1813, 0.3327], ["P", 0.7032, 0.409, 0.0553], ["P", 0.5966, 0.9301, 0.9272], ["O", 0.0794, 0.8312, 0.2911], ["B", 0.307, 0.9361, 0.5013], ["P", 0.7236, 0.4501, 0.7679], ["O", 0.1846, 0.1822, 0.1748], ["O", 0.9964, 0.2112, 0.1222], ["O", 0.2683, 0.8652, 0.2491], ["O", 0.7205, 0.7439, 0.143], ["P", 0.0743, 0.2472, 0.2051], ["O", 0.8632, 0.7672, 0.3667], ["O", 0.735, 0.5944, 0.4976], ["P", 0.2833, 0.0157, 0.7094], ["P", 0.8951, 0.5517, 0.1126], ["O", 0.5211, 0.919, 0.6306], ["O", 0.2873, 0.1468, 0.7111], ["O", 0.5361, 0.7623, 0.0825], ["P", 0.331, 0.5522, 0.4206], ["P", 0.8807, 0.3435, 0.4551], ["O", 0.2547, 0.655, 0.4084], ["P", 0.4942, 0.3208, 0.5631], ["O", 0.4524, 0.7627, 0.3088], ["O", 0.8495, 0.3224, 0.3458], ["P", 0.3046, 0.2495, 0.6428], ["O", 0.5962, 0.6537, 0.8625], ["O", 0.3173, 0.0454, 0.1842], ["O", 0.9021, 0.6467, 0.2057], ["O", 0.2788, 0.1985, 0.5219], ["P", 0.6719, 0.5631, 0.3858], ["P", 0.0925, 0.4831, 0.1989], ["O", 0.9291, 0.0948, 0.6407], ["O", 0.5936, 0.89, 0.8104], ["O", 0.2077, 0.9059, 0.0578], ["O", 0.5766, 0.0745, 0.7403], ["O", 0.5459, 0.2302, 0.8669], ["P", 0.6152, 0.149, 0.8431], ["P", 0.8344, 0.1462, 0.5691], ["O", 0.2865, 0.5381, 0.5352], ["O", 0.6319, 0.9284, 0.1794], ["O", 0.6125, 0.4471, 0.8035], ["O", 0.9334, 0.5788, 0.385], ["O", 0.1684, 0.998, 0.7501], ["P", 0.1228, 0.0768, 0.8302], ["O", 0.4237, 0.2649, 0.6512], ["P", 0.6133, 0.9587, 0.7074], ["B", 0.7908, 0.233, 0.7607], ["O", 0.758, 0.5852, 0.3084], ["P", 0.9695, 0.1353, 0.753], ["O", 0.3601, 0.0337, 0.449], ["P", 0.2152, 0.6391, 0.5225], ["O", 0.8985, 0.5766, 0.617], ["O", 0.1718, 0.0249, 0.2984], ["O", 0.9994, 0.0346, 0.8203], ["O", 0.22, 0.8916, 0.4323], ["P", 0.8003, 0.5259, 0.5757], ["O", 0.0877, 0.4845, 0.3294], ["O", 0.4876, 0.9097, 0.9631], ["P", 0.3553, 0.1554, 0.4461], ["O", 0.3144, 0.4656, 0.341], ["O", 0.7626, 0.5461, 0.8487], ["O", 0.9737, 0.4703, 0.1658], ["O", 0.2637, 0.9791, 0.5944], ["O", 0.241, 0.3369, 0.6646], ["O", 0.4413, 0.6117, 0.4426], ["O", 0.0849, 0.1807, 0.7592], ["P", 0.4398, 0.8103, 0.0308], ["O", 0.7187, 0.5013, 0.6576], ["O", 0.1289, 0.3689, 0.1781], ["P", 0.0265, 0.518, 0.4186], ["O", 0.4591, 0.2173, 0.4668], ["O", 0.6727, 0.8705, 0.9935], ["O", 0.6005, 0.3075, 0.5992], ["O", 0.9212, 0.5945, 0.0146], ["O", 0.2197, 0.7252, 0.6021], ["O", 0.076, 0.2419, 0.3193], ["P", 0.2891, 0.917, 0.1406], ["O", 0.9008, 0.214, 0.7978]]}, "run_times": ["r²SCAN and HSE06 on the channel's crystal in our DFT code (8 atoms): 44 s on 16 vCPUs (Intel Xeon).", "melt, quench and vibrations of the glass with PET-MAD, 6 runs (109 atoms): 2,769 to 3,545 s each on 4 vCPUs (AMD EPYC).", "r²SCAN relaxation of the glass in our DFT code, 5 runs (109 atoms): 585 to 1,845 s each on 16 vCPUs (AMD EPYC, Intel Xeon).", "levels of the glass in our DFT code, once with HSE06 and twice with dielectric-dependent PBE0, 5 runs (109 atoms): 256 to 562 s each on 16 vCPUs (AMD EPYC, Intel Xeon).", "r²SCAN relaxation of the glass in our DFT code, with no result: 3,229 s on 16 vCPUs (Intel Xeon).", "melt and quench of the insulator on the channel with PET-MAD, 10 runs (240 atoms): 537 to 1,461 s each on 16 vCPUs (AMD EPYC, Intel Xeon).", "r²SCAN relaxation of the stack in our DFT code, 10 runs (240 atoms): 346 to 1,359 s each on 16 vCPUs (AMD EPYC, Intel Xeon)."]}